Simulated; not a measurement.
{"formula": "RbTl4I5", "space_group": "Immm", "property": "Bader charges", "method": {"name": "r²SCAN+rVV10, with Bader's analysis of the density", "program": "our DFT code", "known_error": "In our tests on over 100 crystals, our DFT code's and VASP's mean charges of an element differed by 0.01 e in the median, and by about 0.3 e at most, in perchlorates, where our DFT code's match a calculation with all the electrons."}, "notes": ["Sites are numbered by element in the order of the structure's list, and are given only where an element's atoms differ by 0.05 e or more.", "A Bader charge is not an oxidation state: in a salt it's usually smaller, and in an alloy it also counts how the atoms share the space.", "Our own script averages the atoms' charges, and gives any maximum of the density on a bond between two like atoms of a non-metal or metalloid to those atoms.", "The values leave out spin–orbit coupling.", "The remaining notes are on the crystal's structure and ground state.", "Without spin–orbit coupling, the gap in r²SCAN+rVV10 of a halide of Tl or Pb is typically about 10% too narrow.", "With spin–orbit coupling a gap in r²SCAN+rVV10 is usually too narrow, so it needn't be nearer the real one than the gap without."], "structure": {"cell": {"a": 4.963, "b": 7.017, "c": 24.852}, "sites": [["Rb", "2a", 0, 0, 0], ["Tl", "4i", 0, 0, 0.2032], ["Tl", "4i", 0, 0, 0.3996], ["I", "2d", 0.5, 0, 0.5], ["I", "4j", 0.5, 0, 0.1053], ["I", "4j", 0.5, 0, 0.3019]], "relaxed_in": "r²SCAN+rVV10", "starting_structure": "a calculated one from the Alexandria database"}, "values": {"mean_charges_e": {"Rb": 0.81, "Tl": 0.59, "I": -0.64}, "charges_of_unlike_sites_e": {"I1": -0.67, "I2": -0.66, "I3": -0.59}, "mean_basin_volumes_Å3": {"Rb": 29.4, "Tl": 34.2, "I": 53.1}}, "ground_state": {"method": "r²SCAN+rVV10", "program": "our DFT code", "energy_above_hull_meV_per_atom": 20, "magnetic_order": "none"}, "run_times": {"this_property": ["Our DFT code, r²SCAN+rVV10 single point with Bader charges (10 atoms, 96 k-points): 71 s on 4 vCPUs (Intel Xeon)."]}}